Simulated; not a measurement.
{"formula": "N2S3O5", "space_group": "P2_1/c", "property": "electric field gradients and quadrupole couplings", "method": {"name": "r²SCAN+rVV10", "program": "dft", "known_error": "In our tests on 74 crystals, 83 quadrupole couplings of various elements lay typically 10% from the measured ones, and within 25% four times in five, though small ones can be far off."}, "notes": ["The gradients are for atoms at rest. Vzz is the tensor's principal value of largest size. A coupling is the size of eQVzz/h, for the isotope's tabulated quadrupole moment Q (Stone, IAEA, INDC(NDS)-0833, 2021). A site's number counts its element's sites in the structure's order.", "The remaining notes are on the crystal's structure and ground state.", "In a crystal of molecules, the gap in r²SCAN+rVV10 was typically 35 to 45% narrower than by G₀W₀ in our tests."], "caution": "Some of these results are doubtful; see the notes after them.", "structure": {"cell": {"a": 8.118, "b": 9.803, "c": 7.575, "beta": 112.65}, "sites": [["N", "4e", 0.214, 0.0897, 0.4055], ["N", "4e", 0.2764, 0.1191, 0.0896], ["S", "4e", 0.2113, 0.5768, 0.8975], ["S", "4e", 0.2475, 0.1851, 0.261], ["S", "4e", 0.293, 0.5453, 0.5619], ["O", "4e", 0.0571, 0.626, 0.9206], ["O", "4e", 0.1692, 0.6075, 0.6706], ["O", "4e", 0.1956, 0.5797, 0.3677], ["O", "4e", 0.384, 0.627, 1.0105], ["O", "4e", 0.4733, 0.5856, 0.662]], "relaxed_in": "r²SCAN+rVV10", "starting_structure": "a measured one from the Crystallography Open Database"}, "values": {"sites": {"N1": {"Vzz_1e21_V_per_m2": 5.83, "asymmetry": 0.73, "Vzz_axis": "at 28° to its shortest bond (to S)", "isotope": "14N", "quadrupole_coupling_size_MHz": 2.88, "highest_NQR_line_MHz": 2.69}, "N2": {"Vzz_1e21_V_per_m2": 5.81, "asymmetry": 0.62, "Vzz_axis": "at 28° to its shortest bond (to S)", "isotope": "14N", "quadrupole_coupling_size_MHz": 2.87, "highest_NQR_line_MHz": 2.6}, "S1": {"Vzz_1e21_V_per_m2": 8.3, "asymmetry": 0.9, "isotope": "33S", "quadrupole_coupling_size_MHz": 13.9, "highest_NQR_line_MHz": 7.84}, "S2": {"Vzz_1e21_V_per_m2": -16.3, "asymmetry": 0.37, "isotope": "33S", "quadrupole_coupling_size_MHz": 27.4, "highest_NQR_line_MHz": 14.0}, "S3": {"Vzz_1e21_V_per_m2": 8.22, "asymmetry": 0.94, "isotope": "33S", "quadrupole_coupling_size_MHz": 13.8, "highest_NQR_line_MHz": 7.83}, "O1": {"Vzz_1e21_V_per_m2": 11.4, "asymmetry": 0.2, "isotope": "17O", "quadrupole_coupling_size_MHz": 7.03, "highest_NQR_line_MHz": 2.09}, "O2": {"Vzz_1e21_V_per_m2": 16.0, "asymmetry": 0.79, "isotope": "17O", "quadrupole_coupling_size_MHz": 9.91, "highest_NQR_line_MHz": 2.71}, "O3": {"Vzz_1e21_V_per_m2": 11.3, "asymmetry": 0.18, "isotope": "17O", "quadrupole_coupling_size_MHz": 7.0, "highest_NQR_line_MHz": 2.09}, "O4": {"Vzz_1e21_V_per_m2": 11.3, "asymmetry": 0.12, "isotope": "17O", "quadrupole_coupling_size_MHz": 6.99, "highest_NQR_line_MHz": 2.09}, "O5": {"Vzz_1e21_V_per_m2": 11.2, "asymmetry": 0.13, "isotope": "17O", "quadrupole_coupling_size_MHz": 6.94, "highest_NQR_line_MHz": 2.08}}}, "ground_state": {"method": "r²SCAN+rVV10", "program": "dft", "energy_above_hull_meV_per_atom": 207, "magnetic_order": "none"}, "notes_on_the_results": {"notes": ["By Löwdin's projections, N1's p orbital along the axis of Vzz holds 1.18 electrons, and the two across it 1.48 each on average; N2's p orbital along the axis of Vzz holds 1.18 electrons, and the two across it 1.49 each on average. These counts move charge from anions to cations, so they compare only between sites with like neighbours, and to about 0.03 electron. In our tests such counts followed large changes of a gradient, but not always those of about 10%.", "Where the asymmetry is near 1, Vzz's sign and axis say little.", "The remaining notes are on the crystal's structure and ground state.", "Its volume ends 6% smaller than in the measured structure from which it began. The calculation leaves out thermal and zero-point expansion."]}, "run_times": {"this_property": ["r²SCAN+rVV10 single point with electric field gradients (40 atoms, 72 k-points): 48 s on 16 vCPUs (Intel Xeon).", "r²SCAN+rVV10 single point (40 atoms, 72 k-points): 67 s on 16 vCPUs (Intel Xeon).", "Together these used 31 vCPU-minutes."]}}